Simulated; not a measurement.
{"formula": "TaVGeC", "space_group": "P6_3mc", "property": "Bader charges", "method": {"name": "r²SCAN, with Bader's analysis of the density", "program": "our DFT code", "known_error": "In our tests on over 100 crystals, our DFT code's and VASP's mean charges of an element differed by 0.01 e in the median, and by about 0.3 e at most, in perchlorates, where our DFT code's match a calculation with all the electrons."}, "notes": ["A Bader charge is not an oxidation state: in a salt it's usually smaller, and in an alloy it also counts how the atoms share the space.", "Our own script averages the atoms' charges, and gives any maximum of the density on a bond between two like atoms of a non-metal or metalloid to those atoms.", "Electrons between the atoms, as in an electride, count as an atom's unless the density has a maximum there.", "The values leave out spin–orbit coupling."], "structure": {"cell": {"a": 3.138, "c": 12.184}, "sites": [["Ta", "2b", "1/3", "2/3", 0], ["V", "2b", "1/3", "2/3", 0.3186], ["Ge", "2b", "1/3", "2/3", 0.6676], ["C", "2a", 0, 0, 0.4009]], "relaxed_in": "r²SCAN", "starting_structure": "a calculated one from the Open Quantum Materials Database"}, "values": {"mean_charges_e": {"Ta": 1.47, "V": 1.28, "Ge": -0.86, "C": -1.89}, "mean_basin_volumes_Å3": {"Ta": 12.8, "V": 9.1, "Ge": 18.9, "C": 11.2}}, "ground_state": {"method": "r²SCAN", "program": "our DFT code", "energy_above_hull_meV_per_atom": 22, "magnetic_order": "none"}, "run_times": {"this_property": ["Our DFT code, r²SCAN single point with Bader charges (8 atoms, 1,024 k-points): 26 s on 4 vCPUs (AMD EPYC)."]}}